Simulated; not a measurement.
{"formula": "NpI3", "space_group": "Cmcm", "property": "one free layer's structure and bands, and the energy to peel it off the crystal", "method": {"name": "r²SCAN+rVV10, with HSE06 for the gap that is marked so", "program": "dft", "known_error": "Layers with moments or a Hubbard U are all but untested against measurement, and in our tests of r²SCAN+rVV10 on others its exfoliation energies lay within the wide scatter of measurements for three crystals and 35% under the one measurement for a fourth, the gaps of 11 monolayers were on average a fifth narrower than tunnelling spectra give on a substrate (which itself narrows them), and the ionisation energies of three dichalcogenides were within 0.15 eV of the usual values on a substrate, so that with the narrow gaps their affinities came out 0.4 to 0.6 eV too large, while wide-gap BN's ionisation energy was 1.5 eV too small. Those tests were all without HSE06."}, "notes": ["The gap is called direct or indirect in the zone of the layer's magnetic cell.", "X lies along the layer's a, and Y along its b.", "Here k is in the reciprocal vectors of the layer's cell.", "The f electrons may fill other orbitals in each run in HSE06, which isn't checked, so those gaps are less sure.", "The layer's values leave out spin–orbit coupling, which can narrow a gap by up to about 1 eV, and move its edges, where they have Np or I states.", "The free layer keeps the order of spins that it has within the crystal, and no other was tried.", "The crystal's spins or orbitals distort it. The bulk structure given here averages that out, but the layer keeps it, and its strain and contacts are counted from the distorted crystal.", "The shortest contact between the crystal's layers is I–I.", "The layer was relaxed with about 14 Å of vacuum between its images, keeping its symmetry, and wasn't tested for distortions or unstable vibrations. Its cell is converged to about 0.3% by its stress, with any steps made between relaxations in fixed cells.", "The space group and the ground state are the bulk crystal's, as are the sizes of the errors in the later notes, though their warnings about the method hold for the layer too.", "The remaining notes are on the crystal's structure and ground state.", "A partly filled 5f shell has several states in r²SCAN, and a calculation can end in one that is up to 0.1 eV per atom above the lowest, with another gap and another ranking of the magnetic orders.", "The ground state's moments on neptunium are the spins alone, without the orbital moments that spin–orbit coupling brings. The real moments on neptunium, and their order, may be quite different, or they may vanish.", "r²SCAN puts the filled 5f levels of neptunium too high and the empty ones too low, so the real gap may be much wider than r²SCAN's, as it was by 1.5 to 2 eV in our tests of three dioxides.", "With spin–orbit coupling a gap in r²SCAN+rVV10 is usually too narrow, so it needn't be nearer the real one than the gap without.", "r²SCAN+rVV10 can choose the wrong magnetic order, or give one to a crystal that really has none."], "caution": "Some of these results are doubtful; see the notes after them.", "values": {"exfoliation_energy_meV_per_Å2": 14.8, "exfoliation_energy_meV_per_atom": 80, "layer_band_gap_eV": 1.65, "layer_gap_is_direct": null, "layer_least_direct_gap_eV": 1.65, "layer_least_direct_gap_at": "Y", "layer_band_gap_hse06_eV": 2.79, "layer_ionisation_energy_eV": 5.67, "layer_electron_affinity_eV": 4.03, "layer_magnetic_order": "antiferromagnetic", "layer_thickness_between_outermost_nuclei_Å": 4.88, "layer_strain_when_freed_percent": {"least": -0.4, "greatest": 0.1}, "layer_spacing_in_the_crystal_Å": 7.03, "shortest_contact_between_layers_Å": 4.24}, "structure": {"free_layer": {"layer_group_in_its_standard_setting": "p2_1/m11", "cell": {"a": 4.299, "b": 19.951, "gamma": 90.0}, "columns": ["element", "x", "y", "height_Å", "moment_within_its_sphere_μB"], "atoms": [["Np", 0.75, 0.1255, -0.164, -3.86], ["Np", 0.75, 0.6254, -0.164, 3.86], ["Np", 0.25, 0.3745, 0.164, 3.86], ["Np", 0.25, 0.8746, 0.164, -3.86], ["I", 0.25, 0.1246, -2.441, 0.03], ["I", 0.25, 0.6246, -2.441, -0.03], ["I", 0.75, 0.2825, -1.46, -0.01], ["I", 0.75, 0.4654, -1.46, -0.03], ["I", 0.75, 0.7825, -1.46, 0.01], ["I", 0.75, 0.9654, -1.46, 0.03], ["I", 0.25, 0.0346, 1.46, 0.03], ["I", 0.25, 0.2175, 1.46, 0.01], ["I", 0.25, 0.5346, 1.46, -0.03], ["I", 0.25, 0.7175, 1.46, -0.01], ["I", 0.75, 0.3754, 2.441, -0.03], ["I", 0.75, 0.8754, 2.441, 0.03]], "relaxed_in": "r²SCAN+rVV10"}, "bulk_crystal": {"cell": {"a": 4.316, "b": 14.059, "c": 9.961}, "sites": [["Np", "4c", 0, 0.2406, 0.25], ["I", "4c", 0, 0.5789, 0.25], ["I", "8f", 0, 0.146, 0.5659]], "relaxed_in": "r²SCAN+rVV10", "starting_structure": "a calculated one from the Materials Project"}}, "ground_state": {"method": "r²SCAN+rVV10", "program": "dft", "energy_above_hull_meV_per_atom": 0, "magnetic_order": "antiferromagnetic"}, "notes_on_the_results": {"notes": ["The layer's gap comes out indirect, with its valence top at Y and its conduction bottom at a point near k = (0.12, 0.5), but by under 0.1 eV, too little for the method to settle.", "In HSE06, by the DFT code, at the same positions and without spin–orbit coupling, the layer's gap is 2.79 eV. The crystal's gap in HSE06 is 2.56 eV.", "In the DFT code's r²SCAN+rVV10, the layer's gap is 1.50 eV with spin–orbit coupling and 1.21 eV without. These runs didn't find the layer's own gap again, even without the coupling. The run with it may have ended in another magnetic state. The edges weren't searched for, so the gap with it may be narrower. The run with the coupling was started with the spins along the layer's normal.", "A gap from a run that may have left the layer's magnetic state isn't given as a value.", "The cell given is the layer's magnetic one, with 2 times the area of its chemical cell.", "The layer keeps about the crystal's gap, which suggests that its f electrons fill the same orbitals. If they don't, the exfoliation energy may be far off.", "The remaining notes are on the crystal's structure and ground state.", "In its magnetic order, a distortion strains the crystal by up to 0.2% and shifts atoms by up to 0.01 Å, which is averaged out in the structure that is given.", "The ground state's band edges weren't searched for again with spin–orbit coupling, so its gap with that may be too wide."]}, "run_times": {"this_property": ["r²SCAN+rVV10 single point, 11 runs (16 atoms, spin-polarised): from 1.9 min (48 k-points) to 4.3 min (12 k-points, cell with vacuum) on 16 vCPUs (AMD EPYC), summing to 29 min.", "r²SCAN+rVV10 relaxation in a fixed cell, 4 runs (16 atoms, 12 k-points, spin-polarised, cell with vacuum): from 4.3 min (4 steps) to 5.8 min (3 steps) on 16 vCPUs (AMD EPYC), summing to 21 min.", "r²SCAN+rVV10 single point with band energies, 5 runs (16 atoms, spin-polarised): from 4.4 min (12 k-points, bands at 36 k-points, cell with vacuum) to 8.8 min (6 k-points, bands at 16 k-points) on 16 vCPUs (AMD EPYC), summing to 28 min.", "HSE06 single point with band energies, 3 runs (16 atoms, bands at 3 k-points, spin-polarised): from 8.7 min (15 k-points) to 41 min (4 k-points, cell with vacuum) on 32 vCPUs (AMD EPYC), summing to 85 min.", "HSE06 single point with band energies (16 atoms, 15 k-points, bands at 3 k-points, spin-polarised): 24 min on 16 vCPUs (AMD EPYC).", "PBEsol+U single point, 2 runs (16 atoms, spin-polarised): 73 s (12 k-points) and 82 s (4 k-points, cell with vacuum) on 16 vCPUs (AMD EPYC).", "PBEsol+U single point, 3 runs (16 atoms, spin-polarised): from 22 s to 88 s (both of those: 12 k-points) on 4 vCPUs (AMD EPYC), summing to 2.4 min.", "PBEsol+U search for the lowest filling of the orbitals, 2 runs (16 atoms, spin-polarised, light settings): 5.2 min (4 k-points, cell with vacuum) and 11 min (12 k-points) on 4 vCPUs (AMD EPYC).", "r²SCAN+rVV10+SOC single point with band energies (16 atoms, 6 k-points, bands at 16 k-points): 28 min on 16 vCPUs (AMD EPYC).", "Together these used 82 vCPU-hours."]}}